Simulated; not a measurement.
{"film": "amorphous InGaZnO₄ (cooled at 3 K/ps)", "defect": "one added H", "method": "Plane-wave PAW DFT in VASP 6.6.1, with the potentials In_d, Ga_d_GW, Zn, O and H, at 450 eV, in a periodic amorphous cell of about 72 metal atoms, made self-consistent at the one k-point (¼, ¼, ¼). Each run begins with a rough one in PBEsol, which in a charged cell gives a BRMIX warning, as it starts from neutral atoms. Every run is a single point at a structure that r²SCAN relaxed in our DFT code, in a cell that a learned potential had quenched. A defect's structure is a minimum from a search about one site. It needn't be the lowest there, nor its charge the stable one. The cell has one defect for about 100 O, and a uniform background cancels any charge. Its O are matched to the perfect film's by the least movement, which also names any vacant site, and a distance from the defect is from the nearest of that site and its H. r²SCAN and LAK are meta-GGAs, and HSE06 is a screened hybrid. A shift is a core electron's binding energy, as XPS sees it, less its element's mean in the perfect cell. An initial-state shift has no hole, and is that of the depth of r²SCAN's 1s level, for the metals too. A shift with the hole comes from the cost in total energy of taking an electron from one atom's O 1s, In 3d, Ga 2p or Zn 2p shell and out of the cell, while the valence electrons relax, without spin, and the atoms and the other core electrons are held. That cost less the 1s level's depth is set against its mean over eight O, or two atoms of that metal, drawn at random from the perfect cell, and the difference is added to the initial-state shift. A defect's cell is aligned with the perfect one on the levels of the half of the atoms that lie furthest from the defect. The atoms described are any hydroxyl's O, the nearest metal to any H on metal and, where electrons are trapped, the nearby metal or pair of metals whose spheres gain most s electrons in r²SCAN. Beside an H, those must also match the metals that hold the electrons in our DFT code. If that leaves no O or no metal, the most changed one is added, which is that within 4 Å whose 1s level the defect moves most, up or down. In, Ga and Zn count as bonded to O within 2.65, 2.35 and 2.5 Å, and to H within 2.45, 2.2 and 2.25, and H to O within 1.3.", "film's_making": "The film is modelled by 8 cubic, periodic and stoichiometric cells of 168 atoms, with no surface and no hydrogen of their own. A learned potential cooled each from a melt, at 3 K/ps from 1,900 to 700 K, at no pressure. r²SCAN relaxed the cells to zero pressure, though a cube keeps a shear stress of about 1 GPa, and aged them: it put a vacancy (neutral, and +2) or a proton at each O, or a hydride beside each metal atom, relaxed, undid that and relaxed again, and kept any form that was over 0.04 eV lower with no O–O or metal–metal bond. A wider search can still find lower ones. A sputtered or ALD film isn't made so, and its structure may differ.", "known_errors": "An initial-state shift can have the wrong sign beside a defect: in our first 450 or so defects, r²SCAN's hole added 0.4 to 1.0 eV at a hydroxyl, and took 0.3 to 1.0 eV from a metal with trapped electrons, 0.2 ± 0.1 from a hydride's metal and 0.1 ± 0.2 from an O beside a vacancy. Beside a charged defect that was alone, with no free carriers, the shifts would be roughly 0.2 eV higher for each positive charge and lower for each negative one, which can be 100% of them, and that isn't added. The few drawn atoms leave the zero of the shifts with a hole unsure by about 0.04 eV, or 8% of a shift of 0.5 eV. In five defects' cells, a cutoff of 600 eV or four k-points moved r²SCAN's shifts by at most 0.01 eV, or 2% of their mean size. Between gases, such shifts were within about 5% of those of PySCF with all electrons, though each metal had only two or three gases. No larger cell was tried, and no second code has repeated a film.", "lab_check": "Against hydroxyls' measured O 1s shifts in eight crystalline hydroxides and oxyhydroxides, r²SCAN's were 14% (0.16 eV) off on average, mostly too small, which passes our bar of 25%. LAK's and HSE06's were 12% off. In amorphous InGaZnO₄, ZnGa₂O₄ and ZnAl₂O₄, seven separations of O 1s from a metal's line, less the same in that metal's own oxide, were 92% (0.23 eV) off in r²SCAN, which misses that bar, though the sources themselves scatter by 0.1 to 0.3 eV. The shifts of metal–metal bonds in GaSe and InSe had the right sign and were 33% too small, but are too few for a test. No shift at a vacancy or a hydride was checked.", "series": "XPS shifts: added H atoms in amorphous InGaZnO₄ (cooled at 3 K/ps)", "cell": {"name": "cell 8, site 93", "atoms_with_no_defect": "In24 Ga24 Zn24 O96", "side_Å": 12.8, "film's_density_g/cm³": 5.88}, "charge": "−1", "hydrogen_is": "H on metal", "atoms_within_4_Å_of_the_defect_or_described_below,_by_their_numbers_in_this_cell,_xyz_in_Å": "H 168: 0.00 0.00 0.00; Zn 62: -1.06 -0.21 -1.42; In 15: -0.06 1.79 0.48; O 123: -0.17 1.58 -1.88; Zn 63: 0.71 -1.05 2.16; O 87: -0.15 0.80 2.40; O 97: -1.87 -1.75 -0.39; O 160: 1.93 -1.68 0.74; O 93: 1.87 2.48 -0.19; O 104: -3.01 0.78 -0.97; In 5: 1.92 1.57 -2.30; O 102: -0.93 -1.28 -3.10; Zn 58: 1.50 -3.13 -0.54; O 83: 2.31 -0.58 -2.58; O 115: -1.74 3.07 0.33; O 163: -0.78 -2.52 2.37; O 158: -2.89 -0.13 2.32; In 13: -3.61 -0.78 0.47; Ga 25: -1.68 -3.23 0.78; Zn 65: -0.99 -3.09 -2.02; Ga 41: 3.20 1.93 0.99; Ga 38: 3.66 -1.10 0.63; O 74: -0.28 -3.96 -0.25; Ga 44: -1.74 0.94 3.46", "about_this_form": ["This form came from a search for H on metal, which usually isn't the lowest at this charge: in r²SCAN a hydroxyl beside a metal–metal bond is often lower.", "The film doesn't go back once this defect is undone, so its changes include a lasting rearrangement."], "atoms": [{"line": "O 1s of atom 115", "is": "the most changed O within 4 Å", "neighbours_(and_how_many_O_each_metal_has)": "Ga at 1.86 Å (4 O), Zn at 2.00 Å (5 O), Zn at 2.09 Å (4 O), In at 2.11 Å (5 O)", "from_the_defect_Å": 3.54, "in_the_perfect_film": "Ga at 1.83 Å (4 O), Zn at 1.96 Å (5 O), In at 2.07 Å (5 O)", "moved_from_there_Å": 0.06, "initial-state_shift_in_r²SCAN_eV": 0.64, "of_which_the_change_from_the_perfect_film_eV": 0.53, "shift_with_the_hole_eV": {"r²SCAN": 0.75, "LAK": 0.75, "HSE06": 0.77}}, {"line": "Zn 2p of atom 62", "is": "the nearest metal to an H on metal", "neighbours": "O at 2.00, 2.03, 2.05 and 2.23 Å; H at 1.79 Å; nearest metal In at 2.93 Å", "from_the_defect_Å": 1.79, "in_the_perfect_film": "O at 1.88, 1.95, 1.98 and 2.23 Å; nearest metal Zn at 2.97 Å", "moved_from_there_Å": 0.19, "initial-state_shift_in_r²SCAN_eV": 0.45, "of_which_the_change_from_the_perfect_film_eV": 0.47, "shift_with_the_hole_eV": {"r²SCAN": 0.12, "LAK": 0.08, "HSE06": 0.11}}], "other_atoms_within_4_Å": {"columns": "the atom (and its neighbours), its distance from the defect in Å, its initial-state shift in r²SCAN, and the change in that from the perfect film, in eV", "rows": ["In 15 (5 O and 1 H, was 5 O) 1.86 0.49 0.44", "O 123 (In2Zn2, was In2Zn) 2.46 -0.14 0.10", "Zn 63 (4 O) 2.51 0.25 0.15", "O 87 (In2GaZn) 2.53 -0.05 -0.25", "O 97 (InGaZn2, was InGaZn) 2.59 -0.53 0.12", "O 160 (GaZn2) 2.67 0.14 0.01", "O 93 (In2GaZn) 3.11 0.94 0.31", "O 104 (InGaZn2) 3.26 0.59 0.20", "In 5 (6 O) 3.38 0.08 -0.08", "O 102 (In2Zn2) 3.48 0.15 0.20", "Zn 58 (4 O) 3.51 -0.04 0.10", "O 83 (In2Ga) 3.51 -0.02 0.14", "O 163 (InGa2Zn) 3.54 0.60 0.14", "O 158 (InGa2) 3.71 -0.30 0.05", "In 13 (6 O) 3.72 -0.23 0.17", "Ga 25 (5 O) 3.72 -0.03 0.09", "Zn 65 (5 O, was 4 O) 3.83 0.00 0.00", "Ga 41 (4 O) 3.87 -0.04 0.15", "Ga 38 (4 O) 3.87 0.10 0.10", "O 74 (GaZn3) 3.97 -0.36 0.04", "Ga 44 (5 O) 3.98 -0.11 -0.14"]}, "initial-state_shifts_in_r²SCAN_of_the_cell's_96_O": {"mean_change_from_the_perfect_film_of_the_12_within_4_Å_eV": 0.13, "greatest_eV": {"here": 0.94, "at_the_same_sites_in_the_perfect_film": 0.76}, "number_over_+0.8_eV": {"here": 2, "at_the_same_sites_in_the_perfect_film": 0}}, "rough_addition_to_the_shifts_beside_the_defect_if_it_were_alone,_with_no_background_or_free_carriers,_as_a_point_charge_in_the_film's_calculated_static_permittivity_eV": -0.2, "mean_seconds_for_one_hole_on_16_vCPUs,_with_the_last_two_starting_from_r²SCAN's_orbitals": {"the start in PBEsol": 270, "r²SCAN": 445, "LAK": 450, "HSE06": 2304}, "run_times": ["r²SCAN ground state, with core levels and field gradients, in VASP, 2 runs (168 to 169 atoms): 654 to 799 s each on 16 vCPUs (AMD EPYC, Intel Xeon).", "single points with a core hole in r²SCAN, then LAK, then HSE06, in VASP, 2 runs (169 atoms): 3,154 to 3,786 s each on 16 vCPUs (Intel Xeon).", "LAK ground state, with core levels and field gradients, in VASP (169 atoms): 1,087 s on 16 vCPUs (AMD EPYC).", "HSE06 ground state, with core levels and field gradients, in VASP (169 atoms): 2,791 s on 16 vCPUs (Intel Xeon)."]}